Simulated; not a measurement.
{"molecule": "AuMe2", "what": "The cross section and rate for the ionisation of dimethylgold by electrons, with its polarisability, in the gas", "formula": "C2H6Au", "ligands": {"Me": "methyl"}, "about": "Each species is calculated as one molecule in vacuum, in its lowest form found. Molecules are chosen to fill series, and some have never been made.", "series": ["The ions of MMe2, in the gas", "The ions of AuX2, in the gas", "The ions of AuMeₙ, in the gas"], "method": {"structure": "The lowest form found of the neutral, a doublet, from starts that the learned potential OrbMol-v2 proposed. It was relaxed in ωB97X-D3(BJ), in PySCF.", "cross_section": "The binary-encounter-Bethe (BEB) model of Kim and Rudd (Phys. Rev. A 50, 3954), a formula with no fitted constant, on the binding and kinetic energies of Hartree–Fock orbitals from PySCF 2.15.1. Those are in def2-TZVP. The level with the largest share (100%) of the orbital that ωB97X-D3(BJ)'s ion lacks is moved to ωB97M-V's vertical ionisation energy, as is any that lies above that, and the others keep Hartree–Fock's energies, which are often too deep. The rates depend strongly on those levels, so they're rougher than the peak. It's the total over all the ions that a collision gives, but leaves out excitation followed by autoionisation. Orbitals of like energies are listed together. Atoms beyond Ne have that basis uncontracted, and SBKJC core potentials, after Huo and Kim (Chem. Phys. Lett. 319, 576). Ionisation from those cores is left out.", "on_G₀W₀'s_levels": "The same sum, on ωB97X-D3(BJ)'s orbitals in that basis, with their binding energies from PySCF's G₀W₀ (density-fitted, by analytic continuation), and with no level moved. Each estimates a band of the photoelectron spectrum, without spin–orbit coupling, though beyond about 20 eV a real band often breaks up into satellites. Levels that DFT puts deeper than 40 eV only keep DFT's energies, and are marked so. A level's make-up is Löwdin's, in the free atoms' orbitals. Each spin has levels of its own, which only roughly stand for the ion's multiplets.", "dipole_and_polarisability": "ωB97M-V without its VV10 term, in PySCF, with all electrons in x2c-TZVPPall and diffuse functions. The polarisability is the electronic part alone, from the dipole in small static fields."}, "checks_against_measurements": ["On 1 measured peak cross section of a transition metal's compound, BEB on Hartree–Fock's levels is off by 0.30 Å² (2.0%), but that is too few to judge. BEB on G₀W₀'s levels is off by 9.7%.", "The rates, and the cross sections away from the peak, aren't checked.", "On 23 measured first photoelectron bands of transition metals' compounds (mostly closed shells), G₀W₀ is off by a mean of 0.25 eV (2.6%) and at most 0.7 eV, which passes the limit of 5% that was set beforehand. Their deeper levels aren't checked.", "On 16 measured polarisabilities (of hydrides, halides, three metallocenes and OsO4), ωB97M-V is off by a mean of 0.31 Å³ (3.6%), which passes the limit of 6% that was set beforehand, as do its trends. It had no case like this one, so this counts as unchecked."], "vertical_ionisation_energy_eV": {"ωB97M-V": 8.45, "PBE0-D3(BJ)": 8.38, "r²SCAN-D4": 8.3, "B2GP-PLYP-D3(BJ)": 8.25, "CCSD(T)": 8.26}, "Hartree–Fock_orbitals_[binding_eV,kinetic_eV,electrons]": [[8.8, 24.7, 1], [9.3, 42.8, 1, "moved to the ionisation energy"], [10.2, 40.5, 1], [12.0, 55.9, 1], [12.4, 65.0, 3], [12.7, 68.1, 3], [13.1, 55.2, 1], [13.7, 50.9, 1], [14.6, 39.5, 1], [15.3, 27.5, 3], [15.6, 31.9, 2], [16.0, 33.9, 3], [24.6, 33.3, 2], [25.7, 34.7, 2], [75.4, 68.0, 6], [128.2, 52.4, 2], [305.6, 436.0, 4]], "BEB_cross_section_Å²": {"10 eV": 0.25, "12 eV": 0.725, "15 eV": 1.89, "20 eV": 4.6, "30 eV": 8.37, "50 eV": 11.4, "70 eV": 12.1, "100 eV": 11.8, "200 eV": 9.56, "500 eV": 5.71, "1000 eV": 3.48}, "its_peak": {"eV": 74, "Å²": 12.1}, "BEB_rate_coefficient_for_Maxwellian_electrons_m³_per_s": {"kT = 2 eV": {"value": 4e-16, "with_the_methods'_highest_and_lowest_ionisation_energies": [4e-16, 4.2e-16]}, "kT = 3 eV": {"value": 2.9e-15, "with_the_methods'_highest_and_lowest_ionisation_energies": [2.9e-15, 2.9e-15]}, "kT = 5 eV": {"value": 1.7e-14, "with_the_methods'_highest_and_lowest_ionisation_energies": [1.7e-14, 1.7e-14]}, "kT = 10 eV": {"value": 8.6e-14, "with_the_methods'_highest_and_lowest_ionisation_energies": [8.6e-14, 8.6e-14]}}, "on_G₀W₀'s_levels": {"G₀W₀_levels_[binding_eV,kinetic_eV,electrons,make-up]": [[8.3, 43.0, 1, "70% C 2p, 21% Au 5d"], [9.5, 31.4, 1, "44% Au 6s, 31% C 2p"], [9.8, 39.9, 1, "38% Au 5d, 36% Au 6s"], [10.9, 65.7, 4, "89% Au 5d"], [11.1, 67.6, 2, "96% Au 5d"], [11.3, 53.5, 1, "60% Au 5d, 31% C 2p"], [12.2, 50.4, 2, "52% Au 5d, 34% C 2p"], [13.2, 38.7, 1, "51% C 2p, 27% Au 5d"], [14.3, 27.9, 3, "56% C 2p, 35% H 1s"], [14.6, 32.6, 5, "50% C 2p, 27% H 1s"], [21.9, 34.6, 2, "52% C 2s, 40% H 1s"], [22.4, 35.2, 2, "54% C 2s, 40% H 1s"], [67.4, 68.7, 6, "100% Au 5p", "DFT's"], [116.1, 53.8, 2, "98% Au 5s", "DFT's"], [279.6, 435.6, 4, "99% C 1s", "DFT's"]], "BEB_cross_section_Å²": {"10 eV": 0.194, "12 eV": 0.869, "15 eV": 2.52, "20 eV": 5.72, "30 eV": 9.93, "50 eV": 13.2, "70 eV": 13.8, "100 eV": 13.4, "200 eV": 10.7, "500 eV": 6.33, "1000 eV": 3.85}, "its_peak": {"eV": 73, "Å²": 13.8}, "BEB_rate_coefficient_for_Maxwellian_electrons_m³_per_s": {"kT = 2 eV": 4.7e-16, "kT = 3 eV": 3.5e-15, "kT = 5 eV": 2.1e-14, "kT = 10 eV": 1e-13}, "agreement": "Its first level, at 8.32 eV, is 2% below ωB97M-V's vertical ionisation energy without its spin–orbit shift. Its peak is 14% above that on Hartree–Fock's levels, and its rate at kT = 3 eV is 22% above theirs."}, "in_ωB97M-V": {"dipole_moment_D": 0.14, "mean_polarisability_Å³": 10.8}, "atoms_in_ωB97X-D3(BJ)_Å": "Au 0.000 0.000 0.000; C -0.240 0.237 -2.050; H -1.135 0.826 -2.241; H -0.296 -0.743 -2.521; H 0.662 0.775 -2.359; C -0.950 -0.790 1.671; H -1.073 -1.863 1.540; H -0.262 -0.566 2.493; H -1.906 -0.289 1.810", "run_times": ["ωB97X-D3(BJ) relaxations of a neutral species, with its vibrations, and its single points in four functionals and with spin–orbit coupling, and its ions at that structure, its Hartree–Fock orbitals and its dipole in small fields, in PySCF (9 atoms): 648 s on 4 vCPUs (AMD EPYC).", "ωB97X-D3(BJ) single points of a neutral and its cation, with the neutral's Hartree–Fock orbitals and G0W0 levels, in PySCF (9 atoms): 46 s on 4 vCPUs (Intel Xeon)."]}